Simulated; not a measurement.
{"material": "amorphous Si₉₂P₈ oxide", "nominal_atomic_percent": {"O": 67.11, "P": 2.63, "Si": 30.26}, "how_its_cells_were_made": "The learned potential PET-MAD-S 1.6 cooled 6 melts of about 100 atoms (starting temperature 4200 to 4500 K) at 93 to 99 K/ps, with its pressure corrected to DFT's, to 45% of their starting temperature, and then to 300 K in a few ps. VASP, in r²SCAN+rVV10 without spin, then relaxed each glass's atoms and volume at 0 K. Springs kept the hot anions from pairing. So fast a quench leaves more disorder than a real glass has, and the composition may really crystallise or unmix.", "cell": "Number 2 of 6. One cell's values scatter about the glass's.", "atoms_in_the_cell": {"O": 68, "P": 4, "Si": 29}, "structure": {"method": "A learned potential's quench, last relaxed in r²SCAN+rVV10 by our DFT code.", "cubic_cell_side_angstrom": 11.496, "positions_angstrom": {"O": [[0.5, 8.63, 4.07], [4.47, 2.31, 0.96], [10.66, 2.7, 1.28], [9.02, 5.5, 10.65], [5.75, 0.52, 2.4], [4.34, 5.96, 8.89], [6.59, 9.08, 11.19], [1.96, 4.7, 9.68], [6.19, 8.54, 7.7], [3.13, 0.31, 1.91], [8.43, 7.88, 9.77], [5.43, 3.9, 7.69], [6.8, 2.24, 6.17], [8.35, 0.39, 1.66], [5.0, 11.46, 11.45], [6.79, 5.18, 0.43], [4.65, 9.11, 1.48], [8.31, 7.38, 0.82], [1.03, 10.33, 2.28], [4.44, 2.88, 5.41], [4.07, 9.08, 10.36], [4.56, 4.39, 10.88], [5.01, 6.98, 11.46], [1.71, 9.47, 11.28], [1.46, 2.6, 8.18], [6.98, 5.73, 8.98], [10.86, 1.1, 7.65], [7.19, 2.71, 2.3], [2.58, 4.45, 6.34], [11.22, 3.41, 4.36], [9.36, 6.19, 8.01], [0.95, 1.25, 3.19], [0.15, 5.23, 7.09], [9.71, 5.42, 5.48], [10.12, 0.81, 11.16], [4.97, 7.33, 3.31], [1.56, 9.25, 6.34], [6.32, 11.16, 6.29], [4.1, 5.23, 4.39], [5.86, 6.25, 6.69], [8.69, 2.06, 8.58], [10.86, 7.67, 6.35], [2.42, 7.22, 10.33], [3.16, 9.44, 3.74], [2.93, 2.39, 10.33], [7.54, 0.42, 10.68], [0.9, 0.91, 0.61], [2.16, 6.6, 7.86], [8.77, 4.94, 1.91], [8.6, 3.55, 4.17], [1.14, 1.69, 5.74], [2.19, 9.18, 8.81], [5.76, 11.11, 8.94], [9.76, 2.99, 6.48], [7.61, 0.71, 4.14], [4.64, 1.34, 7.42], [2.29, 3.32, 3.97], [7.15, 7.93, 5.29], [4.54, 5.22, 1.83], [9.02, 9.9, 11.49], [8.83, 0.66, 6.42], [2.4, 7.84, 2.2], [1.58, 6.72, 5.39], [1.7, 0.01, 7.7], [5.56, 2.06, 10.06], [0.28, 2.63, 10.48], [3.93, 10.29, 7.13], [6.6, 5.11, 3.42]], "P": [[9.46, 1.74, 7.39], [6.44, 7.7, 6.53], [2.53, 8.8, 10.28], [11.18, 1.84, 0.22]], "Si": [[5.17, 11.29, 7.45], [8.13, 8.58, 11.2], [3.34, 3.96, 4.99], [8.76, 0.01, 0.14], [0.73, 8.1, 5.57], [5.22, 5.45, 0.4], [7.25, 1.11, 2.62], [1.64, 3.1, 9.69], [1.52, 0.33, 2.0], [10.36, 6.17, 6.76], [2.37, 10.07, 7.46], [5.99, 0.5, 10.26], [8.29, 5.75, 0.6], [4.57, 0.73, 1.33], [7.35, 0.78, 5.72], [8.47, 6.31, 9.34], [3.89, 8.38, 2.71], [5.11, 5.71, 3.26], [0.99, 2.41, 4.29], [0.94, 1.36, 7.29], [9.86, 3.85, 5.1], [4.39, 2.79, 10.91], [2.76, 6.05, 9.24], [5.64, 5.43, 8.14], [7.78, 4.1, 2.91], [1.67, 9.07, 3.04], [5.33, 2.62, 6.72], [1.63, 5.7, 6.64], [5.1, 8.58, 0.02]]}}, "density": {"method": "The volume that VASP's r²SCAN+rVV10 gave after the learned potential's quench.", "known_error": "It was 4% from the measured density (root mean square) in 45 oxide glasses and dense films.", "g_per_cm3": 2.21}, "thermal_conductivity": {"method": "Calculated by the harmonic theory of Allen and Feldman, in r²SCAN+rVV10 without spin, by our plane-wave PAW DFT code. That relaxed the cell's atoms again at its volume, to 0.003 eV/Å, and found its force constants by perturbation theory, at 500 eV and Γ. They were interpolated to 4×4×4 wavevectors, with the long-ranged forces of the Born charges. A mode's diffusivity sums its couplings to the others by the heat flux, and we gave that sum's delta function a Gaussian's standard deviation of 1.5 meV, which is four spacings of the lower half of the modes. The modes have Bose–Einstein statistics, and the structure is frozen at every temperature. Anharmonicity, the long free paths of sound waves, any electrons' heat and a film's interfaces are left out.", "known_error": "It usually reads low, and it failed its check on films. For about 55 bulk oxide glasses at room temperature, it gave a median 0.8 of the measured value, and 0.65 to 1.1 for eight in ten. About a quarter of those were measured as diffusivities, which we multiplied by our own heat capacities. For 19 oxide and nitride films the median was 0.8 too, but that range was 0.5 to 1.6, and it predicted the changes between one laboratory's films no better than assuming none. In–Zn and In–Ga–Zn oxides read 0.45 to 0.75, and no oxide of Hf or Zr could be checked. Other temperatures are nearly unchecked, and the cold values can be much lower still, as Si₃N₄'s was at 100 K.", "at_300_k_w_per_m_k": 0.842, "along_x_y_and_z_at_300_k_w_per_m_k": [0.856, 0.815, 0.853], "by_temperature_w_per_m_k": {"100 K": 0.422, "150 K": 0.584, "200 K": 0.696, "250 K": 0.779, "300 K": 0.842, "400 K": 0.93, "500 K": 0.986, "600 K": 1.02}}, "dielectric_response": {"method": "Perturbation theory in r²SCAN+rVV10 by our DFT code, on a shifted 2×2×2 mesh, with the ions' part from the harmonic modes at Γ. One soft mode can dominate that part in a cell.", "known_error": "These weren't themselves checked against measurements. In 356 oxide cells both constants were a median 2% above those of a method in VASP, whose static constant erred by about 25% against measured oxides. That one was 1.6 to 1.8 times too high for five of nine films with much La or Zr, and only 0.4 to 0.6 of the four highest measured constants, those of Nb₂O₅, SrTa₂O₆, LaLuO₃ and a bismuth borate.", "electronic_dielectric_constant": 2.14, "static_dielectric_constant": 3.75, "mean_born_charges_e": {"O": -1.55, "P": 3.1, "Si": 3.22}}, "run_times": ["r²SCAN+rVV10 relaxation, perturbation theory with a field and Allen–Feldman sums in our DFT code (101 atoms): 314 s on 16 vCPUs (AMD EPYC)."]}